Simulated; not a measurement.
{"formula": "Nb2Te3", "space_group": "C2/m", "property": "lattice thermal conductivity", "of": {"temperature_K": 300}, "method": {"name": "the phonons' Boltzmann equation with three-phonon, four-phonon and isotope scattering but none by electrons, and wave-like tunnelling between branches, on forces from r²SCAN+rVV10", "program": "The DFT code, phono3py 4.13 and FourPhonon 1.3, with our own scripts for the force constants", "known_error": "In our test on six metals, against the lattice's part in published calculations that have the electrons' scattering, three came within 15% and three were about 2 to 4 times too high, and four carbides and nitrides that we checked for their high values were 4 to 9 times too high."}, "notes": ["The conductivity is a mean over directions, for the perfect lattice as it is at 0 K, whether or not that survives to this temperature.", "The force constants were fitted to the forces in 142 randomly displaced supercells, without the long-range forces of Born charges, which need a gap.", "The strongest bonds set the cubic forces' share, which says little of a loosely held atom.", "The carriers' medians are weighted by the heat that each mode carries, and that of the free path needn't be the product of the other two. These medians follow whichever modes still carry the heat, so more scattering can raise them.", "The carriers' speed along a direction is only its part that way, and the figures that name no direction are of the mean.", "Branches are counted from the lowest at each wavevector.", "The phonons' mesh has 850 wavevectors, and a listed mode's share of the heat is that of all its equivalent wavevectors together. The modes nearest Γ also stand for the longer waves that the mesh misses, so their shares, and those of the lowest frequencies, depend on the mesh.", "Tunnelling between branches is in the conductivity, and is left out of the shares of the heat and of the medians.", "The grains' walls are taken to scatter every phonon. The values by axis within one grain have the bulk crystal's tunnelling.", "An element's sites are numbered in the order in which the structure lists them.", "The heat capacity and the diffusivity too are the vibrations' alone.", "The supercells' electrons are smeared by 0.2 eV, which weakens any anomaly that comes from the Fermi surface.", "Wavevectors q are in the reciprocal axes of the conventional cell.", "The values leave out spin–orbit coupling."], "values": {"conductivity_W_per_m_K": 2.4, "conductivity_by_axis_W_per_m_K": {"a": 1.8, "b": 3.3, "c": 2.9}, "principal_conductivities_W_per_m_K": [1.1, 2.9, 3.3], "isotopically_pure_conductivity_W_per_m_K": 2.4, "conductivity_in_100_nm_grains_W_per_m_K": 1.7, "conductivity_by_axis_within_one_100_nm_grain_W_per_m_K": {"a": 1.3, "b": 2.5, "c": 2.0}, "frequency_below_which_heat_is_carried_in_100_nm_grains_cm-1": {"50%": 52, "90%": 111}, "percent_of_heat_by_the_lowest_three_branches_in_100_nm_grains": 57, "lattice_thermal_diffusivity_mm2_per_s": 1.5, "isochoric_heat_capacity_MJ_per_m3_K": 1.6, "heat_carriers": {"median_free_path_nm": 23, "median_speed_km_per_s": 1.9, "median_lifetime_ps": 10, "percent_of_heat_capacity_that_carries_half_the_heat": 1.2}, "heat_carriers_along_the_best_direction": {"median_speed_km_per_s": 1.6, "median_lifetime_ps": 7.9, "percent_of_heat_capacity_that_carries_half_the_heat": 1.1}, "heat_carriers_along_the_worst_direction": {"median_speed_km_per_s": 0.92, "median_lifetime_ps": 9.6, "percent_of_heat_capacity_that_carries_half_the_heat": 0.85}, "frequency_below_which_heat_is_carried_cm-1": {"50%": 39, "90%": 99}, "percent_of_heat_by_frequency_cm-1": {"0 to 20": 16, "20 to 40": 36, "40 to 60": 18, "60 to 80": 11, "80 to 100": 9, "100 to 120": 3, "120 to 140": 2, "over 140": 4}, "percent_of_heat_by_branch": {"1": 18, "2": 27, "3": 23, "4": 8, "5": 4, "6": 4, "7 to 30": 17}, "modes_that_carry_the_most_heat": [{"branch": 3, "at": "q = (1/5, 0, −1/5)", "equivalent_wavevectors": 2, "frequency_cm-1": 27, "speed_km_per_s": 4.2, "lifetime_ps": 54, "percent_of_heat": 3.6}, {"branch": 3, "at": "q = (0, 1/17, 0)", "equivalent_wavevectors": 2, "frequency_cm-1": 22, "speed_km_per_s": 4.0, "lifetime_ps": 63, "percent_of_heat": 3.0}, {"branch": 3, "at": "q = (1/5, 1/17, 0)", "equivalent_wavevectors": 4, "frequency_cm-1": 26, "speed_km_per_s": 3.8, "lifetime_ps": 33, "percent_of_heat": 2.4}, {"branch": 2, "at": "q = (1/5, 1/17, 0)", "equivalent_wavevectors": 4, "frequency_cm-1": 19, "speed_km_per_s": 3.1, "lifetime_ps": 40, "percent_of_heat": 2.0}, {"branch": 2, "at": "q = (1/5, 1/17, −1/5)", "equivalent_wavevectors": 4, "frequency_cm-1": 19, "speed_km_per_s": 2.4, "lifetime_ps": 54, "percent_of_heat": 1.8}, {"branch": 1, "at": "q = (0, 1/17, 0)", "equivalent_wavevectors": 2, "frequency_cm-1": 10, "speed_km_per_s": 1.9, "lifetime_ps": 150, "percent_of_heat": 1.5}, {"branch": 1, "at": "q = (1/5, 1/17, −1/5)", "equivalent_wavevectors": 4, "frequency_cm-1": 15, "speed_km_per_s": 1.9, "lifetime_ps": 67, "percent_of_heat": 1.3}, {"branch": 1, "at": "q = (1/5, 0, 0)", "equivalent_wavevectors": 2, "frequency_cm-1": 9, "speed_km_per_s": 1.9, "lifetime_ps": 130, "percent_of_heat": 1.3}], "heat_capacity_weighted_anharmonic_linewidth_percent_of_frequency": 1.6, "cubic_forces_at_classical_thermal_displacements_percent_of_harmonic": 16, "four_phonon_percent_of_heat_carrying_phonons_scattering": 6, "tunnelling_percent_of_conductivity": 5}, "structure": {"cell": {"a": 15.151, "b": 3.696, "c": 10.544, "beta": 122.94}, "sites": [["Nb", "4i", 0.1684, 0, 0.3836], ["Nb", "4i", 0.2565, 0, 0.1267], ["Te", "4i", 0.09, 0, 0.8247], ["Te", "4i", 0.3727, 0, 0.4579], ["Te", "4i", 0.376, 0, 0.8478]], "relaxed_in": "r²SCAN+rVV10", "starting_structure": "a calculated one from the Materials Project"}, "ground_state": {"method": "r²SCAN+rVV10", "program": "dft", "energy_above_hull_meV_per_atom": 19, "magnetic_order": "none"}, "notes_on_the_results": {"notes": ["The direction of the lowest principal value lies 7° from the normal to b and c.", "In r²SCAN+rVV10 the crystal has no gap, or one of under 0.1 eV. Heat that electrons carry, which is most of a good metal's, is left out, and so is their scattering of phonons. In our test, InAs, InSb and black phosphorus, whose calculated gaps are under 0.1 eV, came within 13% of their measured conductivities. Cu, TiC and θ-TaN came within 15% of the lattice's part in published calculations that have that scattering, but W was 4 times as high. Al was about 2 to 3.5 times as high as published even without it. TiN, HfN, TaC and NbC, which were checked for their high values, were 4 to 9 times as high as published lattice parts.", "The conductivity would be 7% higher without four-phonon scattering, and 2% lower in the relaxation-time approximation.", "Our own correction for the longest sound waves, which phono3py's mesh samples poorly, gives 12% of the conductivity.", "Tunnelling isn't calculated again for the mean values without four-phonon scattering, with one isotope of each element and in grains, but is held at 0.11 W/(m K).", "By the fitted force constants, the lowest optical mode at Γ is 50 cm⁻¹, moving the atoms mostly along a, with 58% of its kinetic energy on Te (29% on Te2 and 21% on Te1) and 42% on Nb (30% on Nb1 and 12% on Nb2); and the lowest mode of the waves that double the cell, at q = (0, 0, 1/2), is 23 cm⁻¹, moving the atoms mostly along a, with 53% of its kinetic energy on Te (45% on Te2) and 47% on Nb (45% on Nb1). Under 40 cm⁻¹ the fit can be off by tens of cm⁻¹, and can hide a weak instability.", "A separate calculation of its harmonic spectrum, by frozen waves, found no imaginary mode at its own wavevectors."]}, "run_times": {"this_property": ["Drawing of randomly displaced supercells: 1 s on 4 vCPUs (AMD EPYC).", "r²SCAN+rVV10 single point, 146 runs: from 15 s (30 atoms, 3×3×3 k-mesh) to 79 s (50 atoms, 40 k-points) on 16 vCPUs (AMD EPYC), summing to 81 min.", "phono3py and FourPhonon, phonon Boltzmann transport with three-phonon scattering and randomly sampled four-phonon processes, after a fit of force constants to given forces (10 atoms, 850 three-phonon q-points): 6.5 min on 16 vCPUs (AMD EPYC).", "Together these used 23 vCPU-hours."]}}